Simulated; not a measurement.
{"formula": "BaYCu2O5", "space_group": "P4/mmm", "property": "electric field gradients and quadrupole couplings", "method": {"name": "r²SCAN", "program": "dft", "known_error": "In our tests on 74 crystals, none a known magnet or with a U, 83 quadrupole couplings lay typically 10% from the measured ones, but small ones can be far off, and in four salts with nearly degenerate d orbitals Fe's Mössbauer splittings were mostly 1.6 to 3 times too large."}, "notes": ["The gradients are for atoms at rest. Vzz is the tensor's principal value of largest size. A coupling is the size of eQVzz/h, for the isotope's tabulated quadrupole moment Q (Stone, IAEA, INDC(NDS)-0833, 2021). A site's number counts its element's sites in the structure's order.", "The gradients are those of the magnetic state, whose order, uneven filling of the orbitals or slight distortion can give a site a gradient or an asymmetry that the structure's symmetry forbids. Where it makes a site's atoms differ, the largest is given. An NQR line leaves out the hyperfine field of that order, which would split it.", "The remaining notes are on the crystal's structure and ground state.", "Without a U, r²SCAN can turn an insulating oxide or halide with moments into a metal.", "r²SCAN can give a metal moments that are too large, or that the real one lacks, and can choose the wrong order."], "caution": "Some of these results are doubtful; see the notes after them.", "structure": {"cell": {"a": 3.86, "c": 7.473}, "sites": [["Ba", "1a", 0, 0, 0], ["Y", "1b", 0, 0, 0.5], ["Cu", "2h", 0.5, 0.5, 0.2682], ["O", "1c", 0.5, 0.5, 0], ["O", "4i", 0, 0.5, 0.3111]], "relaxed_in": "r²SCAN", "starting_structure": "a calculated one from the Alexandria database"}, "values": {"sites": {"Ba": {"Vzz_1e21_V_per_m2": 10.9, "asymmetry": 0.0, "isotope": "137Ba", "quadrupole_coupling_size_MHz": 62.0, "highest_NQR_line_MHz": 31.0}, "Y": {"Vzz_1e21_V_per_m2": -1.73, "asymmetry": 0.0}, "Cu": {"Vzz_1e21_V_per_m2": -3.47, "asymmetry": 0.0, "Vzz_axis": "along c (towards a neighbouring O)", "isotope": "63Cu", "quadrupole_coupling_size_MHz": 18.5, "highest_NQR_line_MHz": 9.23}, "O1": {"Vzz_1e21_V_per_m2": 16.0, "asymmetry": 0.0, "isotope": "17O", "quadrupole_coupling_size_MHz": 9.9, "highest_NQR_line_MHz": 2.97}, "O2": {"Vzz_1e21_V_per_m2": 10.8, "asymmetry": 0.35, "isotope": "17O", "quadrupole_coupling_size_MHz": 6.68, "highest_NQR_line_MHz": 1.96}}}, "ground_state": {"method": "r²SCAN", "program": "dft", "energy_above_hull_meV_per_atom": 23, "magnetic_order": "antiferromagnetic"}, "notes_on_the_results": {"notes": ["By Löwdin's projections, Cu's d orbitals hold 9.21 electrons, and dxy + dx²−y² − (dxz + dyz)/2 − dz² is −0.27, with z along the axis of Vzz. These counts move charge from anions to cations, so they compare only between sites with like neighbours, and to about 0.03 electron. A positive imbalance makes Vzz more positive, but uneven p orbitals, which aren't counted, often outweigh it.", "At Ba, Y, O1 and O2, a coarser mesh of k-points may change the gradient by up to a quarter, or by 0.04 × 10²¹ V/m² where it is small.", "The remaining notes are on the crystal's structure and ground state.", "The Cu ions lie on a symmetry axis and, by a rough count from the net moment, may have their d level partly filled, and no run started from a Jahn–Teller distortion that alternates from ion to ion. So r²SCAN could have missed a gap that needs such a distortion, or an order of the orbitals or charges."]}, "run_times": {"this_property": ["r²SCAN single point with electric field gradients, 2 runs (18 atoms, spin-polarised): 20 s (392 k-points) and 31 s (864 k-points) on 16 vCPUs (AMD EPYC).", "r²SCAN single point (18 atoms, 400 k-points, spin-polarised): 22 s on 16 vCPUs (AMD EPYC).", "Together these used 19 vCPU-minutes."]}}